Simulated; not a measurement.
{"material": "Mo on InP(110)", "family": "semiconductors under one contact", "design": {"semiconductor": "InP", "face": "(110)", "contact": "Mo"}, "name": "Mo on InP(110)", "semiconductor": "InP", "semiconductor_face": "(110)", "contact": "Mo", "contact_structure": "bcc", "contact_space_group": "Im-3m", "spin": "none, so any magnetic order is left out", "terminating_element": null, "segregated_element": null, "method": "Periodic cells of alternating semiconductor and contact, each with two interfaces and its own orientation of the contact, which takes the strain. The learned potential PET-MAD chose each cell's endings and arrangement. Our DFT code then relaxed all but the semiconductor's middle in r²SCAN (PAW, 480 eV). A barrier joins r²SCAN's Fermi level to the bulk's HSE06 band edges through the electrostatic potential in that middle, with spin–orbit coupling in the valence edge. It and the interface energy are means of the cell's two interfaces. The interface energy is against the bulk semiconductor and the strained contact, whose strain energy is the learned potential's, at the chemical potentials given, which are in the middle of any range that is left free, and against the pure element for any added atoms. That with no reservoir has each cell at the potentials that favour it least, of those that the two crystals allow. A relaxation has settled once its forces are under 0.12 eV/Å and the next step promises under 0.03 eV, or once they are under 0.35 eV/Å and two steps have gained under 0.03 eV.", "check_against_measurements": {"summary": "The calculated electron barriers were compared with 84 published values, for cleanly laid metals and a few silicides on 16 semiconductors, and their difference between two semiconductors under one contact was 0.42 eV off (root mean square), or 0.38 eV without two partly finished cases. Diamond, SiC, GaN and ZnO were then set aside, as their barriers had been 0.6 to 1.2 eV off in separate checks of changing the contact, and on the other eleven it was 0.30 eV off, against 0.58 eV for predicting none, with barriers that were 0.16 eV too low on average, and nearly 0.4 eV on ZnS, ZnTe and CdTe. The difference between two contacts on one III–V crystal was worse than predicting none, and so was that between two nitrides or other such compounds on Si or Ge. On Ge, counting a later comparison, six of the seven contacts that were calculated under 0.35 eV measure 0.49 to 0.60. The ordered alloys, InAs, GaSb, AlSb, AlP, BP, BAs, BeTe, CdSe, the polar faces of CdS, compound contacts on any of these but Si and Ge, hole barriers, interface energies and the effect of changing the face are unchecked.", "properties": {"electron barrier": {"bar": "missed, with an error in a change of 0.42 eV, against a bar of 0.40 and 1.50 for predicting no change, once two partly finished cases are counted", "least_change_taken_as_resolved": "0.45 eV"}}, "failed": {"a barrier's change between two contacts on one III–V crystal": "an error in a change of 0.22 eV, against a bar of 0.40 and 0.17 for predicting no change", "a barrier's change between two nitrides or other such compounds on Si or Ge": "an error in a change of 0.36 eV, against a bar of 0.40 and 0.26 for predicting no change"}}, "notes": ["every interface is clean and at 0 K; the search lets the outer 3 to 4 Å of each crystal mix, which for a reactive metal can take up most or all of the contact, as that may be only 11 Å thick", "the search is short and can miss the lowest arrangement, and the barriers have no image lowering or band bending", "the k-mesh is shifted to leave out the zone's centre, so states at a band's very edge aren't sampled; a negative barrier means that the Fermi level lies in the band, and its size is rough", "VASP supplied the band edges' small steps from the k-mesh to the true extrema, and the spin–orbit shift"], "caution": "Some of these results are doubtful; see the notes after them.", "electron_barrier_eV": 0.37, "hole_barrier_eV": 0.97, "hse06_band_gap_eV": 1.34, "interface_energy_J_per_m2": 1.17, "interface_energy_with_no_reservoir_J_per_m2": 1.28, "values_are": "means over the cells", "cells_without_a_result": 0, "barrier_standard_error_eV": 0.1, "barrier_standard_error_is": "from these cells' scatter", "chemical_potentials_against_the_elements_eV": {"In": -0.38, "P": -0.38, "Mo": 0.0}, "cells": [{"contact_face": "(211)", "contact_strains_percent": [3.3, -1.9], "area_angstrom2": 98.6, "formula": "In52Mo79P52", "electron_barrier_eV": 0.43, "hole_barrier_eV": 0.91, "interface_energy_J_per_m2": 1.27, "rough_electron_barriers_at_the_semiconductors_upper_and_lower_faces_from_the_field_in_its_middle_eV": [0.53, 0.32], "k_mesh": [4, 2, 1], "largest_force_eV_per_angstrom": 0.113, "relaxation_settled": true, "thickest_mixed_layer_angstrom": 1.6, "contact_atoms": 79, "contact_atoms_over_3.6_angstrom_from_the_semiconductors": 40, "structure_from_the_learned_potential": {"lattice_angstrom": [[4.174, 5.904, 0.0], [-12.523, 5.904, 0.0], [2.4, 0.835, 39.262]], "species": ["Mo", "Mo", "Mo", "Mo", "Mo", "Mo", "Mo", "Mo", "Mo", "Mo", "Mo", "Mo", "Mo", "Mo", "Mo", "Mo", "P", "Mo", "Mo", "Mo", "Mo", "Mo", "Mo", "In", "P", "P", "Mo", "Mo", "In", "In", "P", "In", "P", "P", "In", "In", "In", "P", "P", "In", "P", "In", "In", "P", "P", "In", "In", "P", "In", "In", "In", "In", "P", "P", "P", "P", "In", "In", "In", "In", "P", "P", "P", "P", "In", "In", "In", "In", "P", "P", "P", "P", "In", "In", "In", "In", "P", "P", "P", "P", "In", "In", "In", "In", "P", "P", "P", "P", "In", "In", "In", "In", "P", "P", "P", "P", "P", "P", "In", "In", "In", "In", "P", "P", "In", "In", "P", "P", "P", "P", "In", "In", "In", "P", "In", "P", "In", "In", "P", "P", "In", "In", "In", "In", "Mo", "P", "P", "Mo", "Mo", "Mo", "Mo", "Mo", "Mo", "P", "P", "Mo", "Mo", "Mo", "Mo", "Mo", "Mo", "Mo", "Mo", "Mo", "Mo", "Mo", "Mo", "Mo", "Mo", "Mo", "Mo", "Mo", "Mo", "Mo", "Mo", "Mo", "Mo", "Mo", "Mo", "Mo", "Mo", "Mo", "Mo", "Mo", "Mo", "Mo", "Mo", "Mo", "Mo", "Mo", "Mo", "Mo", "Mo", "Mo", "Mo", "Mo", "Mo", "Mo", "Mo", "Mo", "Mo", "Mo", "Mo"], "cartesian_positions_angstrom": [[-1.014, 3.426, -15.637], [-4.675, 7.114, -15.57], [-2.036, 7.862, -15.537], [-8.38, 10.781, -15.478], [-3.59, 2.695, -15.532], [-7.313, 6.354, -15.49], [-9.937, 5.604, -15.47], [1.564, 4.153, -15.457], [-6.139, 9.024, -14.291], [-2.39, 5.402, -14.301], [-7.627, 3.87, -14.252], [-5.038, 4.668, -14.262], [1.156, 1.625, -14.154], [0.199, 6.145, -14.203], [-8.684, 8.326, -14.162], [-1.354, 0.93, -14.156], [-0.29, 3.591, -13.334], [-2.691, 3.058, -13.123], [-6.373, 6.502, -13.048], [2.06, 4.205, -12.997], [-9.166, 5.764, -13.008], [-3.782, 7.326, -13.031], [-1.072, 8.127, -13.013], [-7.805, 11.008, -12.526], [-5.122, 9.251, -12.145], [-10.013, 7.842, -12.048], [-1.144, 5.432, -11.845], [-7.006, 3.956, -11.75], [-4.217, 4.987, -11.539], [1.419, 6.672, -11.517], [-2.32, 7.388, -11.048], [-7.702, 6.607, -10.627], [-8.366, 10.599, -9.669], [-0.153, 4.432, -9.704], [2.108, 3.117, -9.596], [-2.109, 2.75, -9.522], [-6.441, 8.938, -9.491], [-8.338, 4.39, -9.332], [-4.154, 4.281, -9.117], [-2.101, 8.868, -8.925], [-10.434, 7.484, -7.439], [0.047, 5.755, -7.433], [-8.311, 11.814, -7.372], [-2.086, 1.417, -7.317], [-6.263, 7.468, -7.325], [-8.356, 5.991, -7.251], [-4.234, 5.952, -7.236], [-2.055, 7.201, -7.118], [-6.262, 8.855, -5.218], [-6.262, 2.952, -5.218], [-10.436, 8.855, -5.218], [-2.087, 2.952, -5.218], [-8.349, 4.428, -5.218], [-4.174, 4.428, -5.218], [-8.349, 10.331, -5.218], [0.0, 4.428, -5.218], [-8.349, 5.904, -3.131], [-4.174, 5.904, -3.131], [-12.524, 5.904, -3.131], [0.0, 5.904, -3.131], [-6.262, 7.38, -3.131], [-2.087, 7.38, -3.131], [-10.436, 7.38, -3.131], [-2.087, 1.476, -3.131], [-6.262, 8.855, -1.044], [-6.262, 2.952, -1.044], [-10.436, 8.855, -1.044], [-2.087, 2.952, -1.044], [-8.349, 4.428, -1.044], [-4.174, 4.428, -1.044], [-8.349, 10.331, -1.044], [0.0, 4.428, -1.044], [-8.349, 5.904, 1.044], [-4.174, 5.904, 1.044], [-12.524, 5.904, 1.044], [0.0, 5.904, 1.044], [-6.262, 7.38, 1.044], [-2.087, 7.38, 1.044], [-10.436, 7.38, 1.044], [-2.087, 1.476, 1.044], [-6.262, 8.855, 3.131], [-6.262, 2.952, 3.131], [-10.436, 8.855, 3.131], [-2.087, 2.952, 3.131], [-8.349, 4.428, 3.131], [-4.174, 4.428, 3.131], [-8.349, 10.331, 3.131], [0.0, 4.428, 3.131], [-8.349, 5.904, 5.218], [-4.174, 5.904, 5.218], [-12.524, 5.904, 5.218], [0.0, 5.904, 5.218], [-6.262, 7.38, 5.218], [-2.087, 7.38, 5.218], [-10.436, 7.38, 5.218], [-2.087, 1.476, 5.218], [-8.35, 4.383, 7.236], [-8.357, 10.298, 7.266], [-6.254, 8.833, 7.277], [-6.226, 2.979, 7.269], [2.025, 3.001, 7.308], [-2.067, 2.95, 7.306], [-4.144, 4.44, 7.36], [-0.015, 4.521, 7.435], [-8.354, 5.928, 9.225], [4.08, 5.952, 9.278], [-6.183, 7.243, 9.264], [-2.126, 7.428, 9.367], [-10.482, 7.338, 9.37], [-2.108, 1.568, 9.47], [-4.075, 5.723, 9.64], [-0.042, 5.964, 9.73], [-1.908, 3.739, 10.985], [-8.42, 10.146, 11.149], [-6.285, 8.808, 11.235], [-8.482, 4.476, 11.306], [-2.284, 8.849, 11.427], [-10.1, 8.227, 11.724], [-4.806, 4.882, 12.522], [0.492, 6.441, 12.688], [0.38, 3.78, 13.251], [-8.858, 5.993, 13.314], [3.338, 5.067, 13.346], [-6.066, 7.116, 13.395], [-4.594, 2.637, 13.551], [-2.272, 3.371, 13.748], [-2.958, 7.703, 13.8], [-3.513, 5.328, 14.608], [-2.266, 1.097, 14.701], [-0.876, 6.052, 14.724], [-9.91, 8.236, 14.779], [-6.189, 4.544, 14.775], [-4.656, 9.452, 14.875], [0.239, 1.39, 15.122], [-7.336, 9.022, 15.133], [-10.202, 5.739, 15.966], [-7.569, 6.49, 15.97], [-1.179, 3.611, 15.973], [1.393, 4.367, 15.994], [-4.939, 7.173, 16.046], [-2.248, 7.968, 16.054], [-3.84, 2.836, 16.044], [-8.574, 10.928, 16.114], [-5.277, 4.755, 17.226], [-7.937, 3.996, 17.251], [0.007, 6.276, 17.23], [-8.945, 8.421, 17.302], [-2.62, 5.498, 17.272], [-1.572, 1.13, 17.324], [-6.345, 9.141, 17.371], [1.014, 1.851, 17.377], [-4.045, 7.452, 18.587], [-6.674, 6.697, 18.57], [-1.418, 8.227, 18.588], [2.225, 4.519, 18.587], [-9.286, 5.952, 18.551], [-0.35, 3.805, 18.56], [-7.692, 11.135, 18.597], [-2.968, 3.068, 18.57], [-4.384, 5.014, 19.86], [-6.998, 4.272, 19.881], [-1.764, 5.753, 19.848], [-10.638, 7.942, 19.904], [-5.44, 9.415, 19.91], [-0.719, 1.31, 19.879], [-8.05, 8.673, 19.902], [0.852, 6.492, 19.853], [-4.719, 2.548, 21.128], [-3.172, 7.704, 21.167], [-2.108, 3.284, 21.132], [-10.992, 5.487, 21.234], [-5.79, 6.957, 21.189], [3.115, 4.748, 21.148], [-8.394, 6.222, 21.175], [0.491, 4.016, 21.124], [-0.888, 5.993, 22.419], [-3.504, 5.242, 22.459], [1.739, 6.736, 22.439], [-7.185, 8.913, 22.522], [-6.128, 4.486, 22.428], [-9.772, 8.179, 22.489], [-4.583, 9.662, 22.47], [0.15, 1.565, 22.483]]}, "structure_relaxed_in_r2scan": {"lattice_angstrom": [[4.174, 5.904, 0.0], [-12.523, 5.904, 0.0], [2.632, 1.145, 39.201]], "species": ["Mo", "Mo", "Mo", "Mo", "Mo", "Mo", "Mo", "Mo", "Mo", "Mo", "Mo", "Mo", "Mo", "Mo", "Mo", "Mo", "P", "Mo", "Mo", "Mo", "Mo", "Mo", "Mo", "In", "P", "P", "Mo", "Mo", "In", "In", "P", "In", "P", "P", "In", "In", "In", "P", "P", "In", "P", "In", "In", "P", "P", "In", "In", "P", "In", "In", "In", "In", "P", "P", "P", "P", "In", "In", "In", "In", "P", "P", "P", "P", "In", "In", "In", "In", "P", "P", "P", "P", "In", "In", "In", "In", "P", "P", "P", "P", "In", "In", "In", "In", "P", "P", "P", "P", "In", "In", "In", "In", "P", "P", "P", "P", "P", "P", "In", "In", "In", "In", "P", "P", "In", "In", "P", "P", "P", "P", "In", "In", "In", "P", "In", "P", "In", "In", "P", "P", "In", "In", "In", "In", "Mo", "P", "P", "Mo", "Mo", "Mo", "Mo", "Mo", "Mo", "P", "P", "Mo", "Mo", "Mo", "Mo", "Mo", "Mo", "Mo", "Mo", "Mo", "Mo", "Mo", "Mo", "Mo", "Mo", "Mo", "Mo", "Mo", "Mo", "Mo", "Mo", "Mo", "Mo", "Mo", "Mo", "Mo", "Mo", "Mo", "Mo", "Mo", "Mo", "Mo", "Mo", "Mo", "Mo", "Mo", "Mo", "Mo", "Mo", "Mo", "Mo", "Mo", "Mo", "Mo", "Mo", "Mo", "Mo", "Mo", "Mo"], "cartesian_positions_angstrom": [[-1.239, 3.138, -15.519], [-4.877, 6.829, -15.479], [-2.251, 7.576, -15.444], [-8.568, 10.509, -15.421], [-3.815, 2.402, -15.437], [-7.508, 6.092, -15.449], [-10.149, 5.326, -15.412], [1.351, 3.862, -15.395], [-6.313, 8.754, -14.226], [-2.618, 5.121, -14.172], [-7.831, 3.592, -14.175], [-5.238, 4.397, -14.183], [0.949, 1.426, -14.112], [-0.01, 5.85, -14.126], [-8.855, 8.078, -14.052], [-1.559, 0.629, -14.055], [-0.446, 3.451, -13.219], [-2.857, 2.738, -12.947], [-6.552, 6.244, -12.962], [2.0, 3.92, -12.982], [-9.304, 5.554, -13.001], [-3.958, 7.122, -12.903], [-1.254, 7.864, -12.898], [-7.929, 10.79, -12.462], [-5.337, 9.069, -12.028], [-10.228, 7.571, -11.959], [-1.535, 5.226, -11.767], [-7.196, 3.807, -11.688], [-4.462, 4.736, -11.461], [1.203, 6.308, -11.436], [-2.52, 7.272, -10.913], [-7.923, 6.488, -10.556], [-8.411, 10.54, -9.686], [-0.026, 4.56, -9.734], [2.109, 3.022, -9.567], [-2.193, 2.763, -9.785], [-6.528, 8.823, -9.5], [-8.409, 4.275, -9.259], [-4.172, 4.229, -9.034], [-2.126, 8.846, -8.857], [-10.456, 7.44, -7.405], [0.109, 5.825, -7.405], [-8.342, 11.782, -7.397], [-2.038, 1.511, -7.411], [-6.289, 7.436, -7.309], [-8.367, 5.954, -7.246], [-4.251, 5.953, -7.217], [-2.053, 7.16, -7.071], [-6.262, 8.855, -5.218], [-6.262, 2.952, -5.218], [-10.436, 8.855, -5.218], [-2.087, 2.952, -5.218], [-8.349, 4.428, -5.218], [-4.174, 4.428, -5.218], [-8.349, 10.331, -5.218], [0.0, 4.428, -5.218], [-8.349, 5.904, -3.131], [-4.174, 5.904, -3.131], [-12.524, 5.904, -3.131], [0.0, 5.904, -3.131], [-6.262, 7.38, -3.131], [-2.087, 7.38, -3.131], [-10.436, 7.38, -3.131], [-2.087, 1.476, -3.131], [-6.262, 8.855, -1.044], [-6.262, 2.952, -1.044], [-10.436, 8.855, -1.044], [-2.087, 2.952, -1.044], [-8.349, 4.428, -1.044], [-4.174, 4.428, -1.044], [-8.349, 10.331, -1.044], [0.0, 4.428, -1.044], [-8.349, 5.904, 1.044], [-4.174, 5.904, 1.044], [-12.524, 5.904, 1.044], [0.0, 5.904, 1.044], [-6.262, 7.38, 1.044], [-2.087, 7.38, 1.044], [-10.436, 7.38, 1.044], [-2.087, 1.476, 1.044], [-6.262, 8.855, 3.131], [-6.262, 2.952, 3.131], [-10.436, 8.855, 3.131], [-2.087, 2.952, 3.131], [-8.349, 4.428, 3.131], [-4.174, 4.428, 3.131], [-8.349, 10.331, 3.131], [0.0, 4.428, 3.131], [-8.349, 5.904, 5.218], [-4.174, 5.904, 5.218], [-12.524, 5.904, 5.218], [0.0, 5.904, 5.218], [-6.262, 7.38, 5.218], [-2.087, 7.38, 5.218], [-10.436, 7.38, 5.218], [-2.087, 1.476, 5.218], [-8.344, 4.391, 7.242], [-8.352, 10.32, 7.294], [-6.253, 8.839, 7.288], [-6.223, 2.969, 7.281], [2.033, 3.005, 7.318], [-2.082, 2.92, 7.327], [-4.149, 4.435, 7.317], [-0.037, 4.489, 7.412], [-8.363, 5.941, 9.233], [4.091, 5.972, 9.318], [-6.186, 7.262, 9.286], [-2.098, 7.413, 9.374], [-10.476, 7.374, 9.402], [-2.144, 1.532, 9.487], [-4.072, 5.748, 9.564], [-0.044, 5.873, 9.728], [-2.351, 3.668, 11.025], [-8.397, 10.208, 11.242], [-6.261, 8.846, 11.265], [-8.434, 4.501, 11.319], [-2.249, 8.847, 11.432], [-10.04, 8.251, 11.767], [-4.887, 4.948, 12.657], [0.48, 6.467, 12.754], [0.334, 3.792, 13.179], [-8.837, 6.012, 13.35], [3.296, 5.089, 13.427], [-6.053, 7.21, 13.464], [-4.578, 2.683, 13.568], [-2.256, 3.428, 13.81], [-2.937, 7.759, 13.847], [-3.5, 5.365, 14.718], [-2.29, 1.143, 14.796], [-0.869, 6.105, 14.801], [-9.924, 8.279, 14.84], [-6.188, 4.594, 14.853], [-4.646, 9.566, 14.979], [0.249, 1.451, 15.164], [-7.308, 9.065, 15.212], [-10.171, 5.796, 15.98], [-7.559, 6.566, 16.045], [-1.197, 3.661, 16.081], [1.384, 4.398, 16.036], [-4.912, 7.244, 16.121], [-2.215, 8.034, 16.109], [-3.809, 2.928, 16.106], [-8.56, 10.995, 16.174], [-5.25, 4.828, 17.325], [-7.908, 4.084, 17.341], [0.018, 6.35, 17.32], [-8.91, 8.495, 17.332], [-2.602, 5.58, 17.357], [-1.55, 1.21, 17.374], [-6.308, 9.247, 17.46], [1.038, 1.901, 17.431], [-4.02, 7.518, 18.637], [-6.652, 6.773, 18.623], [-1.387, 8.293, 18.63], [2.246, 4.586, 18.644], [-9.269, 6.025, 18.635], [-0.324, 3.87, 18.621], [-7.662, 11.211, 18.657], [-2.956, 3.135, 18.642], [-4.357, 5.074, 19.91], [-6.986, 4.319, 19.935], [-1.741, 5.81, 19.906], [-10.618, 8.009, 19.944], [-5.416, 9.469, 19.963], [-0.71, 1.369, 19.932], [-8.042, 8.733, 19.954], [0.882, 6.558, 19.901], [-4.69, 2.593, 21.184], [-3.136, 7.755, 21.193], [-2.072, 3.342, 21.19], [-10.981, 5.531, 21.261], [-5.769, 6.99, 21.221], [3.136, 4.807, 21.195], [-8.363, 6.272, 21.206], [0.515, 4.067, 21.172], [-0.86, 6.039, 22.463], [-3.485, 5.278, 22.495], [1.737, 6.757, 22.483], [-7.164, 8.944, 22.534], [-6.098, 4.52, 22.449], [-9.771, 8.21, 22.519], [-4.561, 9.689, 22.498], [0.169, 1.616, 22.52]]}}, {"contact_face": "(100)", "contact_strains_percent": [-0.6, -6.3], "area_angstrom2": 73.9, "formula": "In34Mo64P39", "electron_barrier_eV": 0.5, "hole_barrier_eV": 0.84, "interface_energy_J_per_m2": 1.08, "rough_electron_barriers_at_the_semiconductors_upper_and_lower_faces_from_the_field_in_its_middle_eV": [0.39, 0.61], "k_mesh": [4, 2, 1], "largest_force_eV_per_angstrom": 0.13, "relaxation_settled": true, "thickest_mixed_layer_angstrom": 0.0, "contact_atoms": 64, "contact_atoms_over_3.6_angstrom_from_the_semiconductors": 36, "structure_from_the_learned_potential": {"lattice_angstrom": [[0.0, 5.904, 0.0], [-12.523, 0.0, 0.0], [-5.062, -1.245, 37.317]], "species": ["Mo", "Mo", "Mo", "Mo", "Mo", "Mo", "Mo", "Mo", "Mo", "Mo", "Mo", "Mo", "Mo", "Mo", "Mo", "Mo", "Mo", "Mo", "Mo", "Mo", "Mo", "Mo", "Mo", "Mo", "P", "P", "P", "P", "P", "P", "In", "In", "In", "In", "P", "P", "P", "In", "In", "P", "In", "In", "P", "In", "P", "In", "In", "In", "P", "P", "P", "In", "In", "In", "P", "P", "P", "In", "In", "In", "P", "P", "P", "In", "In", "In", "P", "P", "P", "In", "In", "In", "P", "P", "P", "In", "In", "In", "P", "P", "P", "P", "In", "In", "P", "In", "P", "In", "In", "In", "In", "P", "P", "P", "P", "P", "P", "Mo", "Mo", "Mo", "Mo", "Mo", "Mo", "Mo", "Mo", "Mo", "Mo", "Mo", "Mo", "Mo", "Mo", "Mo", "Mo", "Mo", "Mo", "Mo", "Mo", "Mo", "Mo", "Mo", "Mo", "Mo", "Mo", "Mo", "Mo", "Mo", "Mo", "Mo", "Mo", "Mo", "Mo", "Mo", "Mo", "Mo", "Mo", "Mo", "Mo"], "cartesian_positions_angstrom": [[-1.252, 3.483, -17.115], [-1.255, 0.529, -17.126], [-7.514, 3.5, -17.087], [-4.377, 3.495, -17.106], [-10.632, 3.487, -17.103], [-4.378, 0.537, -17.103], [-10.631, 0.535, -17.092], [-7.515, 0.542, -17.085], [-2.839, 4.966, -15.535], [-12.175, 1.996, -15.535], [-5.964, 2.021, -15.503], [-12.223, 4.957, -15.529], [-2.833, 2.009, -15.51], [-9.066, 2.013, -15.499], [-5.928, 4.984, -15.473], [-9.07, 4.979, -15.462], [-1.268, 3.471, -13.911], [-1.25, 0.512, -13.925], [-10.658, 3.469, -13.867], [-7.461, 3.493, -13.857], [-4.419, 3.477, -13.843], [-4.414, 0.588, -13.792], [-7.45, 0.6, -13.782], [-10.612, 0.507, -13.778], [-12.234, 4.921, -12.795], [-2.828, 4.944, -12.787], [-9.063, 2.075, -12.733], [-12.288, 2.005, -12.748], [-5.943, 4.984, -12.691], [-5.92, 2.078, -12.409], [-8.931, 5.017, -11.771], [-2.771, 1.894, -11.77], [-11.402, 0.621, -10.641], [-6.075, 2.941, -9.682], [-4.193, 4.678, -9.61], [-8.35, 4.249, -9.407], [-12.498, 4.504, -9.375], [-2.213, 3.125, -9.316], [-10.506, 2.892, -9.206], [-6.251, 1.537, -7.441], [-4.22, 5.868, -7.371], [-8.274, 5.881, -7.35], [-2.122, 1.51, -7.319], [-0.056, 5.927, -7.249], [-10.415, 1.382, -7.172], [-10.436, 2.952, -5.218], [-6.262, 2.952, -5.218], [-2.087, 2.952, -5.218], [0.0, 4.428, -5.218], [-8.349, 4.428, -5.218], [-4.174, 4.428, -5.218], [-8.349, 0.0, -3.131], [-4.174, 0.0, -3.131], [0.0, 0.0, -3.131], [-10.436, 1.476, -3.131], [-6.262, 1.476, -3.131], [-2.087, 1.476, -3.131], [-6.262, 2.952, -1.044], [-2.087, 2.952, -1.044], [-10.436, 2.952, -1.044], [-8.349, 4.428, -1.044], [-4.174, 4.428, -1.044], [0.0, 4.428, -1.044], [-4.174, 0.0, 1.044], [0.0, 0.0, 1.044], [-8.349, 0.0, 1.044], [-6.262, 1.476, 1.044], [-2.087, 1.476, 1.044], [-10.436, 1.476, 1.044], [-2.087, 2.952, 3.131], [-10.436, 2.952, 3.131], [-6.262, 2.952, 3.131], [-4.174, 4.428, 3.131], [0.0, 4.428, 3.131], [-8.349, 4.428, 3.131], [0.0, 0.0, 5.218], [-8.349, 0.0, 5.218], [-4.174, 0.0, 5.218], [-2.087, 1.476, 5.218], [-10.436, 1.476, 5.218], [-6.262, 1.476, 5.218], [-4.25, 4.429, 7.311], [-6.358, 2.909, 7.353], [-2.208, 2.872, 7.378], [-8.356, 4.543, 7.358], [-10.425, 2.93, 7.394], [-0.073, 4.378, 7.49], [-3.454, 0.58, 8.715], [-7.219, 0.516, 8.781], [-9.602, 2.158, 10.003], [-0.026, 5.137, 10.024], [-6.299, 5.199, 10.895], [-3.101, 5.207, 10.948], [-3.152, 2.261, 10.988], [-6.317, 2.282, 10.99], [-9.507, 5.148, 11.035], [-0.018, 2.255, 11.056], [-7.893, 0.779, 12.014], [-4.723, 3.752, 12.056], [-4.753, 0.774, 12.072], [-7.856, 3.728, 12.11], [-1.616, 3.732, 12.141], [-1.612, 0.768, 12.14], [-11.043, 0.722, 12.148], [-11.003, 3.688, 12.195], [-9.458, 2.228, 13.728], [-0.026, 5.189, 13.76], [-6.332, 5.204, 13.766], [-3.15, 2.254, 13.778], [-6.312, 2.246, 13.789], [-9.433, 5.194, 13.798], [-0.042, 2.238, 13.831], [-3.178, 5.203, 13.827], [-7.87, 0.767, 15.352], [-4.742, 0.774, 15.365], [-7.873, 3.718, 15.362], [-4.746, 3.723, 15.36], [-11.0, 0.762, 15.385], [-1.612, 3.719, 15.388], [-1.61, 0.769, 15.388], [-11.0, 3.713, 15.389], [-3.176, 5.195, 16.994], [-0.044, 5.194, 16.989], [-9.439, 5.192, 16.985], [-6.306, 5.195, 16.963], [-3.178, 2.243, 16.98], [-0.043, 2.242, 16.999], [-9.437, 2.24, 16.971], [-6.307, 2.243, 16.976], [-4.741, 3.716, 18.601], [-1.61, 3.72, 18.62], [-11.006, 3.721, 18.623], [-7.876, 3.718, 18.596], [-4.744, 0.764, 18.603], [-1.612, 0.769, 18.617], [-11.005, 0.77, 18.621], [-7.874, 0.766, 18.592]]}, "structure_relaxed_in_r2scan": {"lattice_angstrom": [[0.0, 5.904, 0.0], [-12.523, 0.0, 0.0], [-5.014, -1.179, 37.288]], "species": ["Mo", "Mo", "Mo", "Mo", "Mo", "Mo", "Mo", "Mo", "Mo", "Mo", "Mo", "Mo", "Mo", "Mo", "Mo", "Mo", "Mo", "Mo", "Mo", "Mo", "Mo", "Mo", "Mo", "Mo", "P", "P", "P", "P", "P", "P", "In", "In", "In", "In", "P", "P", "P", "In", "In", "P", "In", "In", "P", "In", "P", "In", "In", "In", "P", "P", "P", "In", "In", "In", "P", "P", "P", "In", "In", "In", "P", "P", "P", "In", "In", "In", "P", "P", "P", "In", "In", "In", "P", "P", "P", "In", "In", "In", "P", "P", "P", "P", "In", "In", "P", "In", "P", "In", "In", "In", "In", "P", "P", "P", "P", "P", "P", "Mo", "Mo", "Mo", "Mo", "Mo", "Mo", "Mo", "Mo", "Mo", "Mo", "Mo", "Mo", "Mo", "Mo", "Mo", "Mo", "Mo", "Mo", "Mo", "Mo", "Mo", "Mo", "Mo", "Mo", "Mo", "Mo", "Mo", "Mo", "Mo", "Mo", "Mo", "Mo", "Mo", "Mo", "Mo", "Mo", "Mo", "Mo", "Mo", "Mo"], "cartesian_positions_angstrom": [[-1.27, 3.415, -17.119], [-1.266, 0.468, -17.127], [-7.535, 3.437, -17.106], [-4.4, 3.429, -17.114], [-10.667, 3.426, -17.114], [-4.398, 0.476, -17.107], [-10.659, 0.468, -17.089], [-7.53, 0.475, -17.092], [-2.856, 4.892, -15.498], [-12.192, 1.929, -15.508], [-5.987, 1.956, -15.523], [-12.255, 4.888, -15.498], [-2.842, 1.942, -15.505], [-9.089, 1.945, -15.47], [-5.943, 4.912, -15.454], [-9.091, 4.902, -15.48], [-1.303, 3.407, -13.911], [-1.271, 0.432, -13.905], [-10.664, 3.383, -13.88], [-7.468, 3.428, -13.912], [-4.437, 3.41, -13.884], [-4.443, 0.511, -13.839], [-7.463, 0.555, -13.821], [-10.629, 0.422, -13.76], [-12.241, 4.836, -12.752], [-2.875, 4.864, -12.741], [-9.067, 1.995, -12.675], [-12.318, 1.939, -12.723], [-5.998, 4.909, -12.604], [-5.886, 2.01, -12.357], [-8.939, 4.963, -11.834], [-2.826, 1.72, -11.689], [-11.327, 0.613, -10.643], [-6.056, 3.026, -9.631], [-4.148, 4.733, -9.62], [-8.36, 4.288, -9.45], [-12.481, 4.512, -9.375], [-2.203, 3.141, -9.325], [-10.496, 2.901, -9.198], [-6.248, 1.547, -7.436], [-4.204, 5.89, -7.36], [-8.28, 5.89, -7.359], [-2.11, 1.522, -7.32], [-0.045, 5.923, -7.254], [-10.412, 1.387, -7.168], [-10.436, 2.952, -5.218], [-6.262, 2.952, -5.218], [-2.087, 2.952, -5.218], [0.0, 4.428, -5.218], [-8.349, 4.428, -5.218], [-4.174, 4.428, -5.218], [-8.349, 0.0, -3.131], [-4.174, 0.0, -3.131], [0.0, 0.0, -3.131], [-10.436, 1.476, -3.131], [-6.262, 1.476, -3.131], [-2.087, 1.476, -3.131], [-6.262, 2.952, -1.044], [-2.087, 2.952, -1.044], [-10.436, 2.952, -1.044], [-8.349, 4.428, -1.044], [-4.174, 4.428, -1.044], [0.0, 4.428, -1.044], [-4.174, 0.0, 1.044], [0.0, 0.0, 1.044], [-8.349, 0.0, 1.044], [-6.262, 1.476, 1.044], [-2.087, 1.476, 1.044], [-10.436, 1.476, 1.044], [-2.087, 2.952, 3.131], [-10.436, 2.952, 3.131], [-6.262, 2.952, 3.131], [-4.174, 4.428, 3.131], [0.0, 4.428, 3.131], [-8.349, 4.428, 3.131], [0.0, 0.0, 5.218], [-8.349, 0.0, 5.218], [-4.174, 0.0, 5.218], [-2.087, 1.476, 5.218], [-10.436, 1.476, 5.218], [-6.262, 1.476, 5.218], [-4.269, 4.45, 7.328], [-6.327, 2.9, 7.357], [-2.272, 2.836, 7.428], [-8.359, 4.49, 7.311], [-10.464, 2.94, 7.383], [-0.106, 4.376, 7.493], [-4.006, 0.721, 8.78], [-7.456, 0.513, 8.777], [-9.61, 2.214, 10.013], [-0.022, 5.191, 9.974], [-6.261, 5.162, 10.79], [-3.06, 5.178, 10.861], [-3.082, 2.27, 10.951], [-6.304, 2.284, 10.963], [-9.551, 5.146, 10.938], [0.067, 2.252, 10.88], [-7.893, 0.76, 11.924], [-4.686, 3.744, 12.022], [-4.71, 0.77, 11.974], [-7.871, 3.74, 12.072], [-1.534, 3.716, 12.106], [-1.538, 0.765, 12.076], [-11.02, 0.722, 12.172], [-11.005, 3.694, 12.237], [-9.431, 2.23, 13.716], [-0.002, 5.187, 13.767], [-6.305, 5.207, 13.674], [-3.126, 2.249, 13.704], [-6.292, 2.237, 13.694], [-9.394, 5.19, 13.74], [-0.027, 2.237, 13.758], [-3.151, 5.205, 13.73], [-7.85, 0.77, 15.305], [-4.719, 0.773, 15.306], [-7.849, 3.718, 15.326], [-4.723, 3.725, 15.303], [-10.977, 0.769, 15.366], [-1.587, 3.718, 15.344], [-1.588, 0.766, 15.35], [-10.976, 3.719, 15.378], [-3.168, 5.198, 16.94], [-0.029, 5.196, 16.964], [-9.406, 5.197, 16.943], [-6.285, 5.2, 16.902], [-3.157, 2.248, 16.921], [-0.027, 2.246, 16.952], [-9.402, 2.244, 16.938], [-6.27, 2.247, 16.918], [-4.726, 3.714, 18.567], [-1.588, 3.718, 18.585], [-10.97, 3.722, 18.59], [-7.843, 3.721, 18.582], [-4.703, 0.765, 18.574], [-1.59, 0.767, 18.6], [-10.986, 0.772, 18.581], [-7.839, 0.772, 18.56]]}}, {"contact_face": "(110)", "contact_strains_percent": [5.0, -4.5], "area_angstrom2": 98.6, "formula": "In56Mo84P60", "electron_barrier_eV": 0.18, "hole_barrier_eV": 1.15, "interface_energy_J_per_m2": 1.16, "rough_electron_barriers_at_the_semiconductors_upper_and_lower_faces_from_the_field_in_its_middle_eV": [0.24, 0.12], "k_mesh": [4, 4, 1], "largest_force_eV_per_angstrom": 0.019, "relaxation_settled": true, "thickest_mixed_layer_angstrom": 0.0, "contact_atoms": 84, "contact_atoms_over_3.6_angstrom_from_the_semiconductors": 56, "structure_from_the_learned_potential": {"lattice_angstrom": [[8.349, 5.904, 0.0], [-8.349, 5.904, 0.0], [1.455, 3.321, 42.931]], "species": ["Mo", "Mo", "Mo", "Mo", "Mo", "Mo", "Mo", "Mo", "Mo", "Mo", "Mo", "Mo", "Mo", "Mo", "Mo", "Mo", "Mo", "Mo", "Mo", "Mo", "Mo", "Mo", "Mo", "Mo", "Mo", "Mo", "Mo", "Mo", "P", "P", "P", "P", "P", "P", "In", "In", "In", "In", "In", "In", "P", "In", "P", "In", "P", "P", "P", "P", "In", "P", "P", "In", "In", "In", "In", "P", "In", "In", "P", "P", "In", "P", "In", "In", "In", "In", "P", "P", "P", "P", "In", "In", "In", "In", "P", "P", "P", "P", "In", "In", "In", "In", "P", "P", "P", "P", "In", "In", "In", "In", "P", "P", "P", "P", "In", "In", "In", "In", "P", "P", "P", "P", "In", "In", "In", "In", "P", "P", "P", "P", "P", "P", "P", "In", "P", "In", "In", "In", "In", "In", "In", "In", "P", "P", "P", "P", "P", "P", "P", "In", "P", "In", "In", "In", "In", "In", "In", "In", "P", "P", "P", "P", "P", "P", "Mo", "Mo", "Mo", "Mo", "Mo", "Mo", "Mo", "Mo", "Mo", "Mo", "Mo", "Mo", "Mo", "Mo", "Mo", "Mo", "Mo", "Mo", "Mo", "Mo", "Mo", "Mo", "Mo", "Mo", "Mo", "Mo", "Mo", "Mo", "Mo", "Mo", "Mo", "Mo", "Mo", "Mo", "Mo", "Mo", "Mo", "Mo", "Mo", "Mo", "Mo", "Mo", "Mo", "Mo", "Mo", "Mo", "Mo", "Mo", "Mo", "Mo", "Mo", "Mo", "Mo", "Mo", "Mo", "Mo"], "cartesian_positions_angstrom": [[1.662, 2.704, -18.197], [-0.68, 7.72, -18.179], [-3.685, 8.177, -18.189], [-5.484, 6.055, -18.156], [6.462, 4.373, -18.147], [1.087, 9.844, -18.126], [-2.515, 5.616, -18.144], [-0.123, 0.556, -18.099], [-1.328, 3.115, -18.1], [5.242, 6.905, -18.068], [0.489, 5.222, -18.086], [3.483, 4.816, -18.07], [-4.298, 3.539, -18.076], [2.277, 7.301, -18.048], [3.108, 2.447, -16.083], [-2.184, 7.93, -16.084], [6.735, 6.633, -15.922], [-6.985, 6.29, -15.922], [-0.413, 9.998, -15.958], [0.138, 2.846, -16.003], [-1.001, 5.452, -15.912], [2.572, 9.697, -15.927], [-3.997, 5.942, -15.914], [4.957, 4.479, -15.852], [3.786, 7.112, -15.822], [0.779, 7.584, -15.835], [-2.816, 3.405, -15.777], [1.989, 4.968, -15.712], [-3.747, 8.036, -14.296], [-0.21, -0.182, -14.148], [0.484, 5.901, -14.047], [-1.005, 3.774, -14.078], [3.739, 5.41, -14.006], [-4.332, 4.493, -13.999], [1.717, 2.71, -13.659], [-2.825, 1.84, -13.513], [2.24, 8.305, -13.527], [-1.054, 8.669, -13.57], [-4.114, 5.981, -11.812], [-0.03, 11.816, -11.542], [-1.953, 7.414, -11.484], [0.087, 5.914, -11.436], [-6.279, 7.386, -11.464], [4.025, 5.668, -11.381], [6.118, 7.149, -11.186], [2.16, 7.388, -11.202], [-4.145, 4.6, -9.527], [0.006, 4.358, -9.431], [-2.172, 3.017, -9.362], [4.158, 4.26, -9.316], [0.015, 10.349, -9.438], [-2.022, 8.813, -9.357], [2.056, 2.85, -9.318], [2.164, 9.004, -9.276], [0.029, 5.882, -7.321], [6.242, 7.397, -7.314], [4.176, 5.894, -7.304], [-4.149, 5.907, -7.308], [2.107, 7.388, -7.306], [-2.052, 7.354, -7.289], [8.308, 5.896, -7.305], [-6.277, 7.316, -7.258], [-2.087, 8.855, -5.218], [2.087, 2.952, -5.218], [2.087, 8.855, -5.218], [-2.087, 2.952, -5.218], [-4.174, 4.428, -5.218], [0.0, 10.331, -5.218], [0.0, 4.428, -5.218], [4.174, 4.428, -5.218], [0.0, 0.0, -3.131], [4.174, 5.904, -3.131], [-4.174, 5.904, -3.131], [0.0, 5.904, -3.131], [-2.087, 7.38, -3.131], [-6.262, 7.38, -3.131], [2.087, 7.38, -3.131], [6.262, 7.38, -3.131], [2.087, 2.952, -1.044], [-2.087, 2.952, -1.044], [-2.087, 8.855, -1.044], [2.087, 8.855, -1.044], [0.0, 10.331, -1.044], [4.174, 4.428, -1.044], [-4.174, 4.428, -1.044], [0.0, 4.428, -1.044], [4.174, 5.904, 1.044], [0.0, 5.904, 1.044], [-8.349, 5.904, 1.044], [-4.174, 5.904, 1.044], [-6.262, 7.38, 1.044], [6.262, 7.38, 1.044], [-2.087, 7.38, 1.044], [2.087, 7.38, 1.044], [-2.087, 2.952, 3.131], [2.087, 8.855, 3.131], [2.087, 2.952, 3.131], [-2.087, 8.855, 3.131], [4.174, 4.428, 3.131], [0.0, 4.428, 3.131], [0.0, 10.331, 3.131], [-4.174, 4.428, 3.131], [0.0, 5.904, 5.218], [-4.174, 5.904, 5.218], [4.174, 5.904, 5.218], [0.0, 0.0, 5.218], [6.262, 7.38, 5.218], [2.087, 7.38, 5.218], [-6.262, 7.38, 5.218], [-2.087, 7.38, 5.218], [-0.003, 10.296, 7.275], [-4.173, 4.398, 7.282], [4.141, 4.422, 7.293], [-2.115, 8.866, 7.297], [0.011, 4.424, 7.298], [-2.078, 2.942, 7.312], [2.074, 2.921, 7.327], [2.088, 8.837, 7.329], [0.054, 6.01, 9.29], [-4.172, 5.88, 9.334], [4.089, 5.934, 9.337], [-0.01, 11.729, 9.36], [-2.098, 7.346, 9.373], [6.253, 7.289, 9.378], [-6.282, 7.304, 9.426], [2.096, 7.495, 9.532], [-0.0, 4.383, 11.218], [4.087, 4.306, 11.275], [-4.111, 4.397, 11.387], [-2.071, 2.895, 11.397], [-0.048, 10.242, 11.414], [-2.153, 8.768, 11.474], [2.006, 2.852, 11.527], [2.112, 8.822, 11.864], [4.559, 5.273, 13.535], [-3.315, 5.445, 13.557], [0.091, 5.177, 13.56], [7.641, 5.517, 13.566], [-1.884, 2.687, 14.003], [3.317, 7.59, 14.01], [0.322, 7.922, 14.05], [-2.73, 8.315, 14.044], [1.457, 2.391, 14.052], [-6.11, 4.936, 14.242], [-0.4, 1.775, 15.69], [-1.045, 8.98, 15.76], [1.94, 8.605, 15.772], [4.917, 8.153, 15.79], [-1.622, 4.364, 15.814], [-5.791, 7.183, 15.853], [4.325, 3.459, 15.844], [3.094, 5.977, 15.887], [1.377, 3.957, 15.896], [6.094, 5.611, 15.921], [-2.821, 6.792, 15.955], [0.158, 6.428, 15.985], [0.711, 11.077, 16.017], [-4.571, 4.732, 16.047], [-2.558, 9.165, 18.059], [4.612, 5.814, 18.054], [1.076, 1.592, 18.058], [-0.146, 4.079, 18.068], [2.827, 3.67, 18.076], [-1.914, 2.018, 18.075], [1.647, 6.247, 18.093], [-1.329, 6.652, 18.11], [0.437, 8.748, 18.1], [7.584, 5.389, 18.108], [-4.3, 7.065, 18.118], [3.426, 8.311, 18.106], [-6.103, 4.933, 18.134], [-3.096, 4.499, 18.15], [0.148, 6.42, 20.334], [-1.628, 4.317, 20.336], [4.921, 8.107, 20.325], [3.13, 6.0, 20.322], [-2.83, 6.853, 20.34], [-4.608, 4.738, 20.356], [1.944, 8.535, 20.33], [4.327, 3.482, 20.316], [-5.818, 7.263, 20.323], [0.748, 11.073, 20.347], [-1.038, 8.958, 20.32], [1.346, 3.899, 20.315], [-0.451, 1.791, 20.319], [6.113, 5.585, 20.31], [-1.345, 6.626, 22.579], [-3.124, 4.528, 22.603], [3.434, 8.339, 22.571], [1.632, 6.217, 22.577], [-4.321, 7.044, 22.586], [-6.101, 4.941, 22.586], [0.449, 8.73, 22.574], [2.831, 3.68, 22.558], [1.046, 1.592, 22.571], [-0.74, 11.273, 22.54], [-2.535, 9.162, 22.571], [-0.152, 4.115, 22.574], [-1.939, 2.014, 22.578], [4.615, 5.812, 22.545]]}, "structure_relaxed_in_r2scan": {"lattice_angstrom": [[8.349, 5.904, 0.0], [-8.349, 5.904, 0.0], [1.489, 3.367, 42.914]], "species": ["Mo", "Mo", "Mo", "Mo", "Mo", "Mo", "Mo", "Mo", "Mo", "Mo", "Mo", "Mo", "Mo", "Mo", "Mo", "Mo", "Mo", "Mo", "Mo", "Mo", "Mo", "Mo", "Mo", "Mo", "Mo", "Mo", "Mo", "Mo", "P", "P", "P", "P", "P", "P", "In", "In", "In", "In", "In", "In", "P", "In", "P", "In", "P", "P", "P", "P", "In", "P", "P", "In", "In", "In", "In", "P", "In", "In", "P", "P", "In", "P", "In", "In", "In", "In", "P", "P", "P", "P", "In", "In", "In", "In", "P", "P", "P", "P", "In", "In", "In", "In", "P", "P", "P", "P", "In", "In", "In", "In", "P", "P", "P", "P", "In", "In", "In", "In", "P", "P", "P", "P", "In", "In", "In", "In", "P", "P", "P", "P", "P", "P", "P", "In", "P", "In", "In", "In", "In", "In", "In", "In", "P", "P", "P", "P", "P", "P", "P", "In", "P", "In", "In", "In", "In", "In", "In", "In", "P", "P", "P", "P", "P", "P", "Mo", "Mo", "Mo", "Mo", "Mo", "Mo", "Mo", "Mo", "Mo", "Mo", "Mo", "Mo", "Mo", "Mo", "Mo", "Mo", "Mo", "Mo", "Mo", "Mo", "Mo", "Mo", "Mo", "Mo", "Mo", "Mo", "Mo", "Mo", "Mo", "Mo", "Mo", "Mo", "Mo", "Mo", "Mo", "Mo", "Mo", "Mo", "Mo", "Mo", "Mo", "Mo", "Mo", "Mo", "Mo", "Mo", "Mo", "Mo", "Mo", "Mo", "Mo", "Mo", "Mo", "Mo", "Mo", "Mo"], "cartesian_positions_angstrom": [[1.646, 2.674, -18.224], [-0.706, 7.702, -18.194], [-3.698, 8.14, -18.222], [-5.494, 6.044, -18.199], [6.451, 4.328, -18.197], [1.076, 9.808, -18.15], [-2.53, 5.589, -18.183], [-0.125, 0.514, -18.167], [-1.352, 3.053, -18.167], [5.227, 6.861, -18.154], [0.472, 5.172, -18.139], [3.46, 4.742, -18.121], [-4.306, 3.493, -18.122], [2.248, 7.237, -18.062], [3.081, 2.386, -16.07], [-2.259, 7.936, -16.066], [6.748, 6.582, -16.024], [-7.034, 6.234, -15.969], [-0.44, 9.96, -15.964], [0.114, 2.819, -16.058], [-1.01, 5.454, -16.013], [2.584, 9.658, -16.0], [-4.021, 5.873, -15.981], [4.908, 4.525, -15.952], [3.797, 7.061, -15.892], [0.757, 7.553, -15.868], [-2.816, 3.395, -15.806], [1.957, 4.979, -15.75], [-3.839, 7.761, -14.24], [-0.257, -0.209, -14.142], [0.419, 5.868, -14.051], [-0.981, 3.802, -14.107], [3.718, 5.353, -14.026], [-4.34, 4.445, -14.012], [1.658, 2.543, -13.713], [-2.699, 1.684, -13.616], [2.245, 8.317, -13.566], [-1.134, 8.636, -13.579], [-4.104, 6.063, -11.902], [-0.037, 11.78, -11.516], [-1.927, 7.44, -11.455], [0.122, 5.966, -11.416], [-6.316, 7.378, -11.47], [4.028, 5.68, -11.385], [6.122, 7.146, -11.234], [2.19, 7.427, -11.234], [-4.144, 4.635, -9.568], [0.004, 4.37, -9.439], [-2.186, 3.028, -9.411], [4.156, 4.267, -9.31], [0.022, 10.339, -9.395], [-2.018, 8.823, -9.334], [2.051, 2.855, -9.335], [2.189, 9.014, -9.282], [0.029, 5.881, -7.336], [6.241, 7.417, -7.328], [4.182, 5.901, -7.314], [-4.15, 5.893, -7.335], [2.107, 7.391, -7.304], [-2.056, 7.352, -7.272], [8.311, 5.914, -7.306], [-6.27, 7.326, -7.256], [-2.087, 8.855, -5.218], [2.087, 2.952, -5.218], [2.087, 8.855, -5.218], [-2.087, 2.952, -5.218], [-4.174, 4.428, -5.218], [0.0, 10.331, -5.218], [0.0, 4.428, -5.218], [4.174, 4.428, -5.218], [0.0, 0.0, -3.131], [4.174, 5.904, -3.131], [-4.174, 5.904, -3.131], [0.0, 5.904, -3.131], [-2.087, 7.38, -3.131], [-6.262, 7.38, -3.131], [2.087, 7.38, -3.131], [6.262, 7.38, -3.131], [2.087, 2.952, -1.044], [-2.087, 2.952, -1.044], [-2.087, 8.855, -1.044], [2.087, 8.855, -1.044], [0.0, 10.331, -1.044], [4.174, 4.428, -1.044], [-4.174, 4.428, -1.044], [0.0, 4.428, -1.044], [4.174, 5.904, 1.044], [0.0, 5.904, 1.044], [-8.349, 5.904, 1.044], [-4.174, 5.904, 1.044], [-6.262, 7.38, 1.044], [6.262, 7.38, 1.044], [-2.087, 7.38, 1.044], [2.087, 7.38, 1.044], [-2.087, 2.952, 3.131], [2.087, 8.855, 3.131], [2.087, 2.952, 3.131], [-2.087, 8.855, 3.131], [4.174, 4.428, 3.131], [0.0, 4.428, 3.131], [0.0, 10.331, 3.131], [-4.174, 4.428, 3.131], [0.0, 5.904, 5.218], [-4.174, 5.904, 5.218], [4.174, 5.904, 5.218], [0.0, 0.0, 5.218], [6.262, 7.38, 5.218], [2.087, 7.38, 5.218], [-6.262, 7.38, 5.218], [-2.087, 7.38, 5.218], [-0.003, 10.294, 7.266], [-4.175, 4.396, 7.271], [4.139, 4.435, 7.299], [-2.116, 8.873, 7.305], [0.012, 4.432, 7.296], [-2.078, 2.947, 7.323], [2.076, 2.928, 7.332], [2.089, 8.826, 7.359], [0.077, 6.016, 9.303], [-4.154, 5.877, 9.328], [4.073, 5.945, 9.363], [-0.03, 11.739, 9.348], [-2.086, 7.346, 9.362], [6.24, 7.301, 9.377], [-6.279, 7.282, 9.394], [2.096, 7.532, 9.587], [0.019, 4.366, 11.206], [4.08, 4.296, 11.291], [-4.071, 4.443, 11.407], [-2.06, 2.906, 11.408], [-0.086, 10.304, 11.43], [-2.148, 8.797, 11.444], [2.009, 2.816, 11.503], [2.112, 8.95, 11.938], [4.516, 5.193, 13.574], [-3.298, 5.46, 13.573], [0.159, 5.173, 13.536], [7.636, 5.503, 13.604], [-1.914, 2.661, 14.032], [3.412, 7.591, 14.052], [0.347, 7.922, 14.036], [-2.738, 8.3, 14.042], [1.446, 2.358, 14.041], [-6.152, 4.886, 14.208], [-0.409, 1.83, 15.736], [-1.003, 8.913, 15.782], [1.961, 8.548, 15.817], [4.935, 8.161, 15.887], [-1.62, 4.387, 15.822], [-5.823, 7.215, 15.909], [4.379, 3.459, 15.914], [3.143, 5.962, 15.928], [1.406, 3.955, 15.885], [6.142, 5.597, 15.947], [-2.826, 6.792, 15.981], [0.17, 6.394, 15.961], [0.72, 11.069, 16.029], [-4.604, 4.779, 16.035], [-2.53, 9.189, 18.091], [4.624, 5.831, 18.09], [1.087, 1.555, 18.086], [-0.121, 4.067, 18.065], [2.846, 3.666, 18.098], [-1.894, 2.007, 18.103], [1.665, 6.259, 18.1], [-1.309, 6.666, 18.114], [0.455, 8.78, 18.112], [7.598, 5.389, 18.135], [-4.289, 7.059, 18.138], [3.44, 8.345, 18.134], [-6.083, 4.933, 18.175], [-3.082, 4.498, 18.15], [0.164, 6.429, 20.32], [-1.612, 4.323, 20.32], [4.94, 8.11, 20.329], [3.144, 6.006, 20.315], [-2.809, 6.852, 20.335], [-4.584, 4.752, 20.346], [1.959, 8.538, 20.338], [4.344, 3.485, 20.317], [-5.795, 7.273, 20.313], [0.768, 11.075, 20.344], [-1.02, 8.958, 20.32], [1.362, 3.906, 20.305], [-0.43, 1.791, 20.318], [6.129, 5.592, 20.309], [-1.334, 6.635, 22.541], [-3.114, 4.525, 22.572], [3.449, 8.346, 22.53], [1.645, 6.216, 22.543], [-4.302, 7.049, 22.557], [-6.083, 4.955, 22.563], [0.458, 8.742, 22.539], [2.847, 3.683, 22.526], [1.069, 1.6, 22.532], [-0.722, 11.272, 22.518], [-2.52, 9.178, 22.532], [-0.132, 4.118, 22.534], [-1.918, 2.006, 22.533], [4.631, 5.815, 22.521]]}}], "notes_on_the_results": {"notes": ["in cells 2 and 3 the two interfaces together are rich in the semiconductor's anions, as the search could choose among a face's endings and add atoms; a real contact with fewer to draw on could have another barrier", "in 1 of its 3 cells the two crystals have mixed, so the interface isn't abrupt: the barrier there is that of the mixed layer found, and not of the contact's own crystal and face, and the interface energy includes the heat of that reaction, as far as this thin cell and short search let it go", "the search could add or remove atoms at the chemical potentials given, as if from a reservoir, and the interface energy includes what that gained; had the two crystals been their only source, with pure elements left over, the same cells would give 1.28 J/m², or less if those elements reacted in turn"]}, "run_times": ["structure search with the learned potential PET-MAD, 5 runs (96 to 200 atoms): 527 to 1,121 s each on 16 vCPUs (AMD EPYC, Intel Xeon).", "r²SCAN relaxation in our DFT code, 2 runs (137 to 183 atoms): 304 to 699 s each on 16 vCPUs (AMD EPYC).", "r²SCAN single point in our DFT code (183 atoms): 236 s on 60 vCPUs (AMD EPYC).", "r²SCAN single point in our DFT code (137 atoms): 102 s on 16 vCPUs (AMD EPYC).", "r²SCAN relaxation in our DFT code (200 atoms): 789 s on 60 vCPUs (AMD EPYC).", "r²SCAN single point in our DFT code (200 atoms): 208 s on 60 vCPUs (AMD EPYC)."]}